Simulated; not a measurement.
{"formula": "MnFe3Co4", "space_group": "Im-3m", "property": "vacancy", "of": {"defect": "Co vacancy", "charge": 0}, "method": {"name": "r²SCAN supercell, relaxed in a fixed cell", "program": "dft", "known_error": "In 25 pure metals the vacancy's energy was 0.3 eV from the measured one on average and up to 1.1 eV off; no alloy or metallic compound was checked, and of magnetic compounds only two oxides, whose O vacancies were 0.3 and 0.9 eV too high."}, "notes": ["It is in a ferromagnetic supercell of 64 atoms that repeats every 9.9 Å.", "In the compound the chemical potential of Co is at most its element's, and wherever it is lower, the vacancy costs less by as much.", "The remaining notes are on the crystal's structure and ground state.", "r²SCAN can give a metal moments that are too large, or that the real one lacks, and can choose the wrong order."], "caution": "Some of these results are doubtful; see the notes after them.", "structure": {"cell": {"a": 5.688}, "sites": [["Mn", "2a", 0, 0, 0], ["Fe", "6b", 0, 0.5, 0.5], ["Co", "8c", 0.25, 0.25, 0.25]], "relaxed_in": "r²SCAN", "starting_structure": "a calculated one, made by putting other elements into a structure from the Materials Project or the Crystallography Open Database and relaxing it with the learned potential PET-OMat"}, "values": {"formation_energy_with_its_atom_put_in_its_element_eV": 2.27, "the_same_with_no_atom_moved_eV": 2.49, "element_as": "ferromagnetic fcc Co (space group Fm-3m, lower in r²SCAN than its usual form)", "change_of_net_moment_muB": -2.7}, "ground_state": {"method": "r²SCAN", "program": "dft", "energy_above_hull_meV_per_atom": 0, "magnetic_order": "ferromagnetic"}, "notes_on_the_results": {"notes": ["The energy with no atom moved is rough, since it adds the gain by relaxing as found on the relaxation's coarser k-points.", "Relaxing moves the nearest atoms: 2 Mn by 0.09 Å inwards; 6 Fe by 0.06 Å inwards; 6 Co by 0.02 Å outwards.", "The final run's finer k-points lowered the vacancy's energy by 0.09 eV, which is included. A learned potential (PET-OMat) gave DFT its first guess, and found no other low minimum by pushing the atoms around this vacancy."]}, "run_times": {"this_property": ["The learned potential PET-OMat, relaxations of a supercell with a vacancy (63 atoms, 1 defect position): 30 s on 16 vCPUs (AMD EPYC).", "r²SCAN relaxation in a fixed cell, 2 runs (3×3×3 k-mesh, spin-polarised): 57 s (63 atoms, 3 steps) and 1.8 min (64 atoms, 4 steps) on 16 vCPUs (Intel Xeon).", "r²SCAN single point (8 atoms, 12×12×12 k-mesh, spin-polarised): 14 s on 4 vCPUs (AMD EPYC).", "r²SCAN single point (8 atoms, 6×6×6 k-mesh, spin-polarised): 11 s on 4 vCPUs (Intel Xeon).", "r²SCAN single point, 2 runs (63 atoms, spin-polarised): 60 s (3×3×3 k-mesh) and 3.3 min (6×6×6 k-mesh) on 16 vCPUs (Intel Xeon).", "Together these used 2.0 vCPU-hours.", "Its runs, timed or not, include those on the perfect crystal, but not any shared ones behind its element's energy."]}}